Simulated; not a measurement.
{"formula": "Lu2Ru2O7", "space_group": "Fd-3m", "property": "infrared spectrum", "method": {"name": "PBEsol+U (U = 3.5 eV on Ru), from the harmonic vibrations at Γ and the Born charges", "program": "dft", "known_error": "In our tests of r²SCAN on 200 measured infrared and Raman lines of 41 crystals, half of the frequencies were within 1.6% and nine in ten within 7%, soft ones worst, but no intensity was compared with a measurement; none of those tests was on a magnet or was in PBEsol+U."}, "notes": ["By symmetry, the optical modes are A1g + Eg + 4T2g, seen in Raman spectra alone; 7T1u, seen in infrared spectra alone; and 3A2u + 3Eu + 2T1g + 4T2u, seen in neither.", "The magnetic order has less symmetry than the atoms, and the modes are averaged over its domains, so any splitting that it causes is left out.", "The lines are at their harmonic, transverse frequencies. Stability away from Γ wasn't calculated. Intensities are areas, averaged over directions and for a mole of the formula as it's written. A relative one has the largest as 100, and is null where symmetry forbids the line. Only the main shares of the kinetic energy are given. A line with no motion named may still stretch bonds.", "The remaining notes are on the crystal's structure and ground state.", "r²SCAN can choose the wrong magnetic order, or give one to a crystal that really has none."], "caution": "The crystal's structure or ground state is in some doubt; see the notes after the results.", "values": {"infrared_active_lines": 7, "strongest_line_cm-1": 591, "its_intensity_km_per_mol": 5132, "total_intensity_km_per_mol": 11122, "highest_polar_longitudinal_frequency_cm-1": 701, "lines": [{"frequency_cm-1": 59, "symmetry": "T2u", "relative_intensity": null, "raman_active": false, "kinetic_energy": "Lu 100%"}, {"frequency_cm-1": 87, "symmetry": "Eu", "relative_intensity": null, "raman_active": false, "kinetic_energy": "Lu 90%"}, {"frequency_cm-1": 109, "symmetry": "T1u", "relative_intensity": 13, "raman_active": false, "kinetic_energy": "Lu 48%, Ru 38%"}, {"frequency_cm-1": 130, "symmetry": "T1u", "relative_intensity": 0, "raman_active": false, "kinetic_energy": "Lu 90%"}, {"frequency_cm-1": 192, "symmetry": "T2u", "relative_intensity": null, "raman_active": false, "kinetic_energy": "Ru 88%"}, {"frequency_cm-1": 224, "symmetry": "A2u", "relative_intensity": null, "raman_active": false, "kinetic_energy": "Lu 90%"}, {"frequency_cm-1": 225, "symmetry": "Eu", "relative_intensity": null, "raman_active": false, "kinetic_energy": "Ru 60%, O 30%"}, {"frequency_cm-1": 246, "symmetry": "T1u", "relative_intensity": 5, "raman_active": false, "kinetic_energy": "Ru 54%, O 44%"}, {"frequency_cm-1": 247, "symmetry": "T1g", "relative_intensity": null, "raman_active": false, "kinetic_energy": "O 100%"}, {"frequency_cm-1": 301, "symmetry": "T1u", "relative_intensity": 7, "raman_active": false, "kinetic_energy": "O 66%, Ru 32%"}, {"frequency_cm-1": 305, "symmetry": "A2u", "relative_intensity": null, "raman_active": false, "kinetic_energy": "Ru 85%"}, {"frequency_cm-1": 331, "symmetry": "T2u", "relative_intensity": null, "raman_active": false, "kinetic_energy": "O 93%"}, {"frequency_cm-1": 339, "symmetry": "T2g", "relative_intensity": null, "raman_active": true, "kinetic_energy": "O 100%"}, {"frequency_cm-1": 383, "symmetry": "Eg", "relative_intensity": null, "raman_active": true, "kinetic_energy": "O 100%"}, {"frequency_cm-1": 396, "symmetry": "T1u", "relative_intensity": 66, "raman_active": false, "kinetic_energy": "O 84%"}, {"frequency_cm-1": 412, "symmetry": "T2g", "relative_intensity": null, "raman_active": true, "kinetic_energy": "O 100%"}, {"frequency_cm-1": 443, "symmetry": "A2u", "relative_intensity": null, "raman_active": false, "kinetic_energy": "O 89%"}, {"frequency_cm-1": 498, "symmetry": "T1u", "relative_intensity": 26, "raman_active": false, "kinetic_energy": "O 82%, Ru 18%"}, {"frequency_cm-1": 499, "symmetry": "Eu", "relative_intensity": null, "raman_active": false, "kinetic_energy": "O 69%, Ru 31%", "motion": "stretches Ru–O"}, {"frequency_cm-1": 506, "symmetry": "A1g", "relative_intensity": null, "raman_active": true, "kinetic_energy": "O 100%"}, {"frequency_cm-1": 556, "symmetry": "T2g", "relative_intensity": null, "raman_active": true, "kinetic_energy": "O 100%"}, {"frequency_cm-1": 591, "symmetry": "T1u", "relative_intensity": 100, "raman_active": false, "kinetic_energy": "O 90%", "motion": "stretches Ru–O"}, {"frequency_cm-1": 593, "symmetry": "T1g", "relative_intensity": null, "raman_active": false, "kinetic_energy": "O 100%", "motion": "stretches Ru–O"}, {"frequency_cm-1": 654, "symmetry": "T2u", "relative_intensity": null, "raman_active": false, "kinetic_energy": "O 95%", "motion": "stretches Ru–O"}, {"frequency_cm-1": 731, "symmetry": "T2g", "relative_intensity": null, "raman_active": true, "kinetic_energy": "O 100%", "motion": "stretches Ru–O"}]}, "structure": {"origin_choice": 2, "cell": {"a": 10.051}, "sites": [["Lu", "16c", 0, 0, 0], ["Ru", "16d", 0.5, 0.5, 0.5], ["O", "8a", 0.125, 0.125, 0.125], ["O", "48f", 0.4111, 0.125, 0.125]], "relaxed_in": "r²SCAN", "starting_structure": "a calculated one from the Materials Project"}, "ground_state": {"method": "r²SCAN", "program": "dft", "energy_above_hull_meV_per_atom": 0, "magnetic_order": "antiferromagnetic", "kind_of_order_is_decided_in_this_method": false}, "notes_on_the_results": {"notes": ["In r²SCAN the gap is under 0.3 eV, so the crystal was relaxed again in PBEsol+U, with a U of 3.5 eV on Ru. These results are for that crystal, and the structure that is given is the one from which it began. The new cell is 0.9% smaller, and its gap on the k-mesh is 1.24 eV.", "The Born charges, as means over directions and each element's atoms, are 3.93 for Lu, 4.78 for Ru and −2.49 for O. A flat surface's strongest phonon polariton, at which the permittivity is −1, lies at 686 cm⁻¹.", "The remaining notes are on the crystal's structure and ground state.", "The magnetic order is undecided, since the states that were compared may fill their orbitals differently.", "In its magnetic order, a distortion shifts atoms by up to 0.02 Å, which is averaged out in the structure that is given.", "Without a U, the gap in r²SCAN of a compound with moments on an open d shell can be several times too narrow.", "The ground state leaves out spin–orbit coupling, which is strong on Ru, and can change or remove the moments, and with them the order and any gap."]}, "run_times": {"this_property": ["PBEsol+U single point, 2 runs (44 atoms, 36 k-points, spin-polarised): 96 s to 1.9 min each on 4 vCPUs (AMD EPYC).", "PBEsol+U single point (44 atoms, 72 k-points, spin-polarised): 2.6 min on 16 vCPUs (AMD EPYC).", "PBEsol+U search for the lowest filling of the orbitals (44 atoms, 4 k-points, spin-polarised, light settings): 2.2 min on 16 vCPUs (Intel Xeon).", "PBEsol+U relaxation (44 atoms, 36 k-points, spin-polarised, 6 steps): 3.1 min on 16 vCPUs (AMD EPYC).", "PBEsol+U single point with band energies, 2 runs (44 atoms, 72 k-points, spin-polarised): 3.0 min (bands at 6 k-points) and 5.0 min (bands at 29 k-points) on 16 vCPUs (AMD EPYC).", "PBEsol+U DFPT Γ-point phonons, permittivity and Born charges with their ground state (44 atoms, 75 k-points, 144-point k-mesh for the field's response in a reduced basis, spin-polarised): 5.4 h on 32 vCPUs (Intel Xeon).", "Together these used 177 vCPU-hours."]}}